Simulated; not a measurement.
{"formula": "CaLaPd4Sn2", "space_group": "P-6m2", "property": "optical response and colour of a metal", "method": {"name": "r²SCAN", "program": "dft", "known_error": "In our tests on 21 metals, its reflectance near 633 nm missed the measured one by 4 percentage points in the median, but by 19 to 28 in copper, TiN and AuAl₂, and in an earlier test by 38 in VN."}, "notes": ["The spectrum is that of independent particles, without local fields or spin–orbit coupling. The free electrons' damping isn't calculated, but taken as 0.1 eV. The transitions between bands are smeared by 0.1 eV, and their lifetimes, which would smooth peaks and dips, are left out.", "A reflectance is a flat surface's at normal incidence, and the colour is that of its mirror reflection in daylight. They and ε are means over polarisations. The film is free-standing and has that mean ε, and the sunlight is AM1.5G. The sphere is far smaller than the wavelength, and a value for a range is a mean over photon energy.", "r²SCAN misplaces the f levels of La, so the transitions from or to them are unreliable.", "The lowest plasmon is taken as the first energy at which ε₁ rises through zero with an ε₂ under 2, or under 5 if that zero is sharp. The strongest peak of energy loss can lie far higher. Over 8 eV ε₁ often grazes zero, so the plasmon can be many eV wide, and another zero could have counted. Its energy hasn't been tested against measurement."], "values": {"unscreened_plasma_energy_of_free_electrons_eV": 5.36, "least_unscreened_plasma_energy_over_polarisations_eV": 4.22, "polarisation_of_plasmon_and_onset": "across c", "lowest_plasmon_eV": 11.41, "interband_onset_eV": null, "reflectance_percent": {"450 nm": 37, "550 nm": 38, "633 nm": 55, "650 nm": 58}, "permittivity_at_633_nm": {"ε1": -3.3, "ε2": 7.8}, "interband_ε2": {"0.5 eV": 33, "0.75 eV": 15, "1 eV": 9.2, "1.25 eV": 8.0, "1.5 eV": 8.8, "2 eV": 7.2, "3 eV": 8.1, "5 eV": 6.8}, "plasmonic_quality_−ε1/ε2_at_633_nm": 0.42, "colour_CIELAB": {"L*": 69, "a*": 9, "b*": 5, "C*": 11}, "sunlight_absorbed_by_an_opaque_piece_percent": 41, "daylight_through_a_10_nm_film_percent": 48, "width_of_hyperbolic_range_eV": 0.0, "absorption_of_a_small_sphere_in_water_um2_per_um3": {"400 to 700 nm": 26, "700 to 1350 nm": 8.2}, "mean_interband_ε2_from_800_to_2500_nm": 12}, "structure": {"cell": {"a": 4.614, "c": 9.302}, "sites": [["Ca", "1a", 0, 0, 0], ["La", "1d", "1/3", "2/3", 0.5], ["Pd", "2g", 0, 0, 0.3194], ["Pd", "2h", "1/3", "2/3", 0.1742], ["Sn", "2i", "2/3", "1/3", 0.2373]], "relaxed_in": "r²SCAN", "starting_structure": "a calculated one from the Open Quantum Materials Database"}, "ground_state": {"method": "r²SCAN", "program": "dft", "energy_above_hull_meV_per_atom": 25, "magnetic_order": "none"}, "notes_on_the_results": {"notes": ["The free electrons' plasma energy is 5.36 eV (5.9 across c and 4.2 along c). The plasmon is given for light polarised across c, where the crystal conducts best. That polarisation's ε₁ first rises through zero at 2.17 eV, but with an ε₂ of 5.9 that is too damped to count as a plasmon. The lowest zero that is sharp, or has little loss, is the plasmon at 11.41 eV.", "For light polarised across c, the ε₂ of the transitions between bands is already over 1 at 0.3 eV, the lowest energy that is looked at, so no onset is given. A clear window, in which it stays under 1 just above the plasmon, is looked for only where the plasmon lies under 5 eV.", "At 633 nm, depending on the polarisation, it reflects 58% across c and 48% along c, a contrast of 10 points.", "Between 0.5 and 5 eV, a small sphere of it in water absorbs with its most prominent peak at 2.02 eV, where its cross-section for each volume is 35 μm² per μm³ and ε is −3.2 + 4.9i for the polarisation that absorbs most. By 5 eV that cross-section has risen further, to 60. The sphere's plasmon needs ε₁ near −3.5 and a small ε₂.", "From 5.10 eV to 6.46 eV, ε₁ is negative for one polarisation and positive for another, and that is the widest of several such stretches. But to count as hyperbolic it has to be larger in size than ε₂ in both, and no such range is 0.05 eV wide. Within that stretch it comes nearest at 5.72 eV, where ε is −1.9 + 6.8i across c and 1.4 + 5.2i along c."]}, "run_times": {"this_property": ["r²SCAN single point with independent-particle optics (8 atoms, 500 k-points, 148 bands, k·p interpolation between the k-points): 92 s on 4 vCPUs (AMD EPYC)."]}}